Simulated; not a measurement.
{"formula": "CaZn2(PO4)2", "space_group": "P-1", "property": "band gap", "method": {"name": "HSE06, without phonons or spin–orbit coupling, but for the values that name the coupling", "program": "dft"}, "notes": ["HSE06's band edges were sought on its k-mesh, at points where the ground state's bands lie at or near their edges, and where its own levels pointed to a narrower gap. So a place that symmetry doesn't fix is usually taken from those bands, and is only rough.", "Coordinates of k are in the reciprocal axes of the conventional cell."], "structure": {"cell": {"a": 4.963, "b": 8.411, "c": 8.953, "alpha": 113.72, "beta": 102.32, "gamma": 94.3}, "sites": [["Ca", "2i", 0.2235, 0.232, 0.0553], ["Zn", "2i", 0.1629, 0.4212, 0.7155], ["Zn", "2i", 0.3792, 0.1098, 0.4134], ["P", "2i", 0.1102, 0.7802, 0.6932], ["P", "2i", 0.3146, 0.7071, 0.1785], ["O", "2i", -0.007, 0.6697, 0.1471], ["O", "2i", 0.0094, 0.3858, 0.2931], ["O", "2i", 0.0406, 0.9395, 0.83], ["O", "2i", 0.0585, 0.2258, 0.4792], ["O", "2i", 0.3796, 0.7539, 0.0425], ["O", "2i", 0.4244, 0.7877, 0.7026], ["O", "2i", 0.4354, 0.8674, 0.3556], ["O", "2i", 0.4367, 0.5496, 0.1949]], "relaxed_in": "r²SCAN", "starting_structure": "a calculated one from the Materials Project"}, "values": {"band_gap_eV": 5.89, "gap_type": "indirect", "valence_top_at": "near k = (0.42, 0.29, −0.3)", "conduction_bottom_at": "Γ", "least_direct_gap_eV": 5.94, "least_direct_gap_at": "Γ", "band_gap_with_spin_orbit_eV": 5.89}, "ground_state": {"method": "r²SCAN", "program": "dft", "energy_above_hull_meV_per_atom": 0, "band_gap_eV": 4.61, "magnetic_order": "none"}, "notes_on_the_results": {"notes": ["Spin–orbit coupling doesn't change the gap in r²SCAN on this structure, and so is taken not to change HSE06's."], "on_the_method": {"known_error": "In our tests on crystals other than halides to which it gave 4 to 6 eV, HSE06 missed 14 measured band gaps by 0.4 eV on average, nearly always too narrow, and 28 edges of absorption by as much, either way."}}, "run_times": {"this_property": ["HSE06 single point with band energies (26 atoms, 16 k-points, bands at 1 k-point): 79 s on 16 vCPUs (AMD EPYC).", "r²SCAN+SOC single point with band energies (26 atoms, 40 k-points, with a search for the band edges): 29 min on 16 vCPUs (AMD EPYC).", "Together these used 8.1 vCPU-hours.", "Of these, the runs added for a study of the band edges with spin–orbit coupling used 7.8 vCPU-hours."]}}